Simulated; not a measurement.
{"formula": "Ca2ZrTiN4", "space_group": "P2/m", "property": "orbital make-up of the electronic states", "method": {"name": "r²SCAN, with Löwdin's projections of the states", "program": "our DFT code", "known_error": "In our tests on 61 crystals, our DFT code and VASP agreed within 0.05 eV on a centre and 1 point on a share nine times in ten, but another choice of orbitals often changes a share by 10 to 60% of itself, and typically moves a centre by 0.1 eV, or by 0.3 for an early metal's d and 0.7 for a metal's p."}, "notes": ["Our DFT code projects the states on free atoms' orbitals, made orthogonal by Löwdin's method, and our own script averages over energy, so counts and shares are approximate.", "A shell's centre is the mean energy of the middle 80% of its filled states, over all its element's atoms, and its marks are the means around their 10% and 90% points. Its count includes its share of the bonds, so a formally empty shell has one too.", "What a shell has below the lowest energy that is counted, as in the 2s bands of N, O and F, is left out, so its count can be short.", "Energies are from the valence-band top, and states are counted down to −12 eV. A shell may have gaps between its marks, so its centre is a mean and needn't be a level. Weight in a distant band can pull a mark far out, and the centre too.", "The shares of the highest filled and the lowest empty state are means over any states that are degenerate with them. Those within 0.3 eV can differ, since a flatter band nearby can outweigh that state.", "The rest of the states lies in shells that aren't named, such as most elements' outer s, or in no orbital, as between the atoms. Most metals' empty p shells aren't projected on, so their neighbours' counts and shares take in part of that weight.", "The empty d shell of Ca is projected on for the shares, and not for the counts.", "The d shell of Ca is wide enough to take in part of the neighbours' states, so its weight in the filled states can be too high."], "caution": "The crystal's structure or ground state is in some doubt; see the notes after the results.", "values": {"filled_shells": {"Zr 4d": {"electrons_per_atom": 2.1, "centre_eV": -3.08, "lower_mark_eV": -4.2, "upper_mark_eV": -1.7}, "Ti 3d": {"electrons_per_atom": 2.2, "centre_eV": -2.82, "lower_mark_eV": -4.0, "upper_mark_eV": -1.6}, "N 2p": {"electrons_per_atom": 4.4, "centre_eV": -2.41, "lower_mark_eV": -3.9, "upper_mark_eV": -1.0}}, "shares_within_0.3_eV_of_the_valence_band_top_percent": {"N 2p": 92, "Ti 3d": 2, "Ca 3d": 2, "Zr 4d": 2, "the rest": 2}, "shares_within_0.3_eV_of_the_conduction_band_bottom_percent": {"Ti 3d": 38, "Ca 3d": 31, "Zr 4d": 19, "N 2p": 10, "the rest": 2}, "shares_of_the_highest_filled_state_percent": {"N 2p": 98, "the rest": 2}, "shares_of_the_lowest_empty_state_percent": {"Ti 3d": 41, "Ca 3d": 34, "Zr 4d": 19, "N 2p": 5, "the rest": 2}}, "structure": {"cell": {"a": 5.572, "b": 3.227, "c": 5.831, "beta": 108.55}, "sites": [["Ca", "1a", 0, 0, 0], ["Ca", "1e", 0.5, 0.5, 0], ["Zr", "1f", 0, 0.5, 0.5], ["Ti", "1g", 0.5, 0, 0.5], ["N", "2m", 0.2465, 0, 0.7118], ["N", "2n", 0.2719, 0.5, 0.2912]], "relaxed_in": "r²SCAN", "starting_structure": "a calculated one from the Alexandria database"}, "ground_state": {"method": "r²SCAN", "program": "our DFT code", "energy_above_hull_meV_per_atom": 45, "magnetic_order": "none"}, "notes_on_the_results": {"notes": ["The remaining notes are on the crystal's structure and ground state.", "In r²SCAN, a gap as narrow as this crystal's is often half the real one, or less."]}, "run_times": {"this_property": ["Our DFT code, r²SCAN single point with density of states, 2 runs (8 atoms, 324 k-points, 1,870-point k-mesh for the density of states): 11 to 14 s each on 16 vCPUs (AMD EPYC).", "Of these, the runs added for the analysis of the shells (methods run: r²SCAN) used 3.7 vCPU-minutes.", "Of these, the runs added for the analysis of the band edges (methods run: r²SCAN) used 2.9 vCPU-minutes.", "A calculation may also rest on runs that weren't added for it."]}}